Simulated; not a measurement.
{"material": "amorphous SiO₂/largely crystalline HfO₂ with an oxide layer of 75% Tb and 25% Ti", "family": "dipole layers between amorphous silica and largely crystalline hafnia", "design": {"dopant": "Ti", "codopant": "Tb", "share": 75}, "added_cations_1e14_per_cm2": {"Tb": 5.44, "Ti": 1.81}, "method": "Learned potentials made this structure. NEP89 quenched the two films, and PET-MAD relaxed them, and then, with every mass set to 25 u, melted the middle of the stack at 5000 K, held it at 3200 K for 4.5 ps, cooled it to 1400 K in 9 ps and then to 100 K, and relaxed it. r²SCAN in our DFT code at 500 eV (PAW, Γ point, dipole correction) then relaxed it for up to 12 steps, towards 0.12 eV/Å. Atoms tagged 0 stayed where the potentials put them, and those tagged 2 moved as one body. The undoped stacks' and crystalline oxides' values were calculated beforehand in our DFT code, with the same PAW files. A threshold shift is the vacuum step of a blank, which is the same stack with a layer of HfO₂, less this stack's. The learned potential is poor for open 4f shells, so it melted Y in place of Tb, and only the DFT relaxation tells the two apart. There Tb is trivalent, with its 4f electrons held in the core, so their levels are left out of the gap.", "check_against_measurements": "This method missed its check: for six elements, differences between mean shifts were 0.32 V off, where 0.25 was allowed and predicting no change gives 0.44. That supports a large change's direction, and not its size. The other quantities are unchecked. No measured shift was compared for Tb. Measured with Ti alone, in other stacks: about +0.25 V for 1 nm of its oxide (Maeng et al., Applied Physics Letters 96, 082905, 2010).", "limits": "There is no silicon channel, gate metal or fixed charge, and the layer was put at the interface by hand. The potentials have no explicit long-range electrostatics. PET-MAD's energies favour large dipoles more than r²SCAN's do, so it probably exaggerates differences between layers. The slab's free faces can set its gap. The melt's height is fixed by an assumed volume for each oxide, which the added thickness mostly repeats.", "note": "This is one small glass. Its step scatters from glass to glass by 0.6 to 1.2 V, depending on the layer, so only the mean of many is a prediction. A state's shares are as our DFT code divides it among the atoms, and another division would give other shares.", "caution": "Some of these results are doubtful; see the notes after them.", "zero_of_the_shifts": "The blank only adds HfO₂ to HfO₂, which should shift nothing, yet its vacuum step lies 0.26 ± 0.05 V from that of the stack with no layer, for an unknown cause. So the zero of these shifts is unsure by about that much, and those from the blank were mostly more negative than the measured ones. This layer's mean shift is negative from the blank and positive from the stack with no layer, so the calculation doesn't show which way it moves a threshold.", "threshold_shift_of_all_cells_V": {"mean": -0.257, "standard_error": 0.068, "cells": 128, "mean_from_the_stack_with_no_layer": 0.008}, "r2SCAN": {"vacuum_step_hafnia_less_silica_eV": -0.898, "slab_gap_eV": 2.745, "highest_filled_state_shares": {"O": 0.94, "Si": 0.0, "Hf": 0.04, "Tb": 0.01, "Ti": 0.0}, "lowest_empty_state_shares": {"O": 0.19, "Si": 0.01, "Hf": 0.01, "Tb": 0.0, "Ti": 0.79}, "threshold_shift_V": -0.53, "largest_force_left_eV_per_angstrom": 0.309, "dopants": {"Tb": {"effective_coordination_number": 5.79, "oxygen_bond_angstrom": 2.297, "share_of_its_oxygens_on_Si": 0.42, "share_of_its_oxygens_on_Hf": 0.58}, "Ti": {"effective_coordination_number": 4.13, "oxygen_bond_angstrom": 1.881, "share_of_its_oxygens_on_Si": 0.29, "share_of_its_oxygens_on_Hf": 0.57}}, "Si_O_Si_bridges": 41, "oxygens_on_one_Si": 14, "O_O_bonds": 0}, "structure_from_the_learned_potentials": {"cell_angstrom": [10.5, 10.5, 29.0], "elements": "O Si Si Si O O O Si O O O Si Si O Si O Si Si Si O Si O O Si O O O Si Si O O O O O Si O O Si O O Si O O O O Si O O Si O O O O Si O Si O O O Si Si O O Si O O O O O O O O O O O O O O O Hf O O O Hf O O O Hf O O Hf O Hf O O O O Hf O O O Hf O O Hf O O Hf Hf Hf O O O Hf O Hf O O O O O Hf Hf Hf Hf O O O Hf Hf O O Hf O O O Hf Hf Hf O Hf O O O Tb Ti Tb O O O O O O Tb O O O O O O Ti Tb O Tb Tb", "tags": "001111000001101110010001101001100011101001111100110101001111100011011110122121111112121212212111211222211221211221212212121221111222122211212221111111111111111111111", "positions_angstrom": [[3.377, 3.662, 5.804], [4.443, 4.417, 6.788], [7.218, 6.615, 8.943], [0.681, 0.13, 15.92], [1.291, 7.659, 15.973], [10.207, 2.492, 18.421], [4.053, 10.207, 8.253], [3.452, 9.07, 7.25], [10.32, 10.194, 5.618], [0.429, 7.787, 6.901], [9.6, 4.135, 7.116], [5.305, 8.283, 11.989], [4.636, 10.166, 9.786], [0.727, 4.237, 5.161], [4.167, 1.725, 11.661], [0.526, 1.429, 9.985], [9.539, 8.548, 9.882], [1.226, 7.245, 8.25], [0.24, 4.218, 8.234], [0.333, 6.109, 14.261], [5.361, 7.169, 6.733], [0.87, 9.965, 8.073], [9.397, 2.346, 5.127], [8.204, 8.813, 12.475], [9.296, 10.103, 9.411], [4.699, 8.564, 6.346], [6.951, 4.963, 15.544], [9.644, 3.925, 5.529], [10.428, 0.563, 8.748], [9.445, 8.531, 11.486], [7.772, 2.215, 10.899], [4.219, 6.012, 6.666], [7.773, 5.666, 7.76], [6.551, 6.678, 5.741], [0.66, 2.909, 10.646], [4.666, 2.784, 10.531], [10.12, 3.84, 9.678], [0.819, 9.331, 6.573], [3.203, 2.179, 12.803], [2.749, 7.837, 8.088], [1.814, 3.294, 6.007], [8.354, 7.726, 9.2], [10.491, 3.252, 12.066], [4.706, 8.751, 10.562], [3.153, 5.145, 13.565], [4.255, 5.427, 12.439], [6.019, 4.172, 6.396], [0.948, 5.666, 8.346], [6.961, 0.898, 11.181], [6.181, 0.244, 9.914], [9.992, 1.498, 7.495], [8.214, 5.177, 13.214], [1.41, 1.772, 5.597], [3.678, 3.88, 9.887], [2.364, 9.515, 6.122], [7.235, 5.285, 6.251], [5.134, 9.148, 13.396], [2.131, 3.441, 10.226], [0.481, 7.873, 9.555], [6.805, 5.477, 13.996], [5.189, 8.117, 14.732], [4.112, 3.984, 8.313], [5.928, 7.349, 8.261], [10.37, 1.303, 5.913], [5.693, 4.764, 12.981], [7.756, 10.444, 12.308], [1.483, 3.366, 7.605], [3.627, 0.508, 10.738], [2.122, 0.125, 15.138], [7.022, 5.66, 10.203], [3.904, 5.14, 10.87], [8.346, 4.826, 5.134], [8.561, 0.688, 20.336], [3.369, 5.255, 22.055], [10.368, 0.004, 22.052], [7.328, 3.259, 17.618], [6.868, 7.782, 21.865], [6.954, 5.659, 18.438], [1.907, 3.837, 19.323], [3.376, 9.006, 19.971], [5.606, 8.982, 16.009], [1.739, 6.334, 20.268], [1.509, 3.943, 15.289], [10.369, 3.781, 23.441], [5.596, 1.661, 19.672], [8.617, 2.487, 23.812], [10.334, 5.335, 18.686], [1.618, 1.117, 22.335], [3.57, 0.028, 18.661], [5.117, 7.739, 23.821], [3.369, 3.779, 23.438], [6.916, 8.768, 18.508], [5.12, 1.116, 22.335], [6.903, 8.069, 11.825], [8.338, 3.883, 20.183], [8.074, 0.545, 17.898], [3.367, 2.528, 21.852], [6.645, 1.406, 14.196], [3.438, 7.672, 18.485], [1.622, 4.927, 23.872], [3.368, 0.001, 22.049], [8.618, 6.373, 22.352], [1.618, 2.487, 23.806], [2.491, 5.376, 17.19], [2.228, 5.993, 15.186], [8.619, 10.184, 23.869], [10.369, 5.257, 22.06], [6.696, 7.298, 19.756], [10.367, 9.036, 23.448], [8.601, 2.009, 16.591], [5.384, 9.262, 20.342], [5.118, 2.486, 23.807], [10.361, 2.532, 21.854], [6.54, 3.593, 19.394], [5.119, 4.926, 23.871], [10.447, 7.328, 19.619], [10.359, 7.783, 21.866], [8.616, 7.74, 23.827], [10.062, 9.508, 15.537], [6.867, 2.53, 21.852], [8.075, 2.71, 14.552], [8.618, 1.12, 22.338], [6.843, 0.06, 19.561], [5.12, 6.368, 22.349], [6.87, 3.779, 23.44], [9.624, 8.646, 18.478], [1.325, 8.947, 19.976], [5.107, 1.949, 15.142], [3.252, 2.083, 19.172], [3.368, 9.035, 23.444], [6.87, 5.255, 22.057], [1.62, 10.182, 23.866], [10.238, 3.749, 19.986], [5.117, 10.182, 23.867], [1.616, 7.74, 23.819], [8.62, 4.928, 23.873], [3.232, 5.598, 19.134], [1.062, 3.781, 17.327], [6.868, 9.034, 23.447], [4.987, 6.348, 20.232], [1.618, 6.369, 22.349], [6.869, 0.002, 22.052], [3.366, 7.78, 21.864], [1.16, 10.295, 17.415], [7.928, 9.122, 16.651], [10.088, 7.594, 15.127], [8.221, 4.254, 11.17], [1.706, 1.286, 20.229], [7.673, 0.436, 15.488], [3.745, 7.465, 15.147], [5.694, 1.295, 12.248], [4.442, 7.01, 12.366], [2.595, 2.397, 17.293], [3.006, 2.173, 14.962], [4.495, 3.932, 19.189], [10.489, 1.62, 15.787], [8.835, 6.877, 16.305], [9.519, 4.089, 16.396], [6.28, 6.981, 14.304], [8.66, 8.3, 13.913], [8.037, 5.202, 16.958], [0.006, 0.099, 19.248], [8.589, 6.773, 20.306], [3.056, 9.091, 16.768], [10.002, 3.962, 14.173]]}, "structure_after_r2SCAN": {"cell_angstrom": [10.5, 10.5, 29.0], "elements": "O Si Si Si O O O Si O O O Si Si O Si O Si Si Si O Si O O Si O O O Si Si O O O O O Si O O Si O O Si O O O O Si O O Si O O O O Si O Si O O O Si Si O O Si O O O O O O O O O O O O O O O Hf O O O Hf O O O Hf O O Hf O Hf O O O O Hf O O O Hf O O Hf O O Hf Hf Hf O O O Hf O Hf O O O O O Hf Hf Hf Hf O O O Hf Hf O O Hf O O O Hf Hf Hf O Hf O O O Tb Ti Tb O O O O O O Tb O O O O O O Ti Tb O Tb Tb", "tags": "001111000001101110010001101001100011101001111100110101001111100011011110122121111112121212212111211222211221211221212212121221111222122211212221111111111111111111111", "positions_angstrom": [[3.377, 3.662, 5.804], [4.443, 4.417, 6.788], [7.228, 6.621, 8.94], [0.924, 0.14, 15.677], [1.463, 7.525, 16.059], [10.357, 2.413, 18.268], [4.053, 10.207, 8.253], [3.452, 9.07, 7.25], [10.32, 10.194, 5.618], [0.429, 7.787, 6.901], [9.6, 4.135, 7.116], [5.363, 7.989, 11.799], [4.616, 9.907, 9.768], [0.727, 4.237, 5.161], [3.952, 1.38, 11.522], [0.611, 1.45, 9.933], [9.544, 8.554, 9.924], [1.226, 7.245, 8.25], [0.24, 4.218, 8.234], [0.678, 6.2, 14.069], [5.361, 7.169, 6.733], [0.87, 9.965, 8.073], [9.397, 2.346, 5.127], [8.161, 8.809, 12.487], [9.315, 10.115, 9.449], [4.699, 8.564, 6.346], [7.312, 4.962, 15.531], [9.644, 3.925, 5.529], [10.428, 0.563, 8.748], [9.457, 8.579, 11.536], [7.612, 2.179, 10.947], [4.219, 6.012, 6.666], [7.773, 5.666, 7.76], [6.551, 6.678, 5.741], [0.652, 2.936, 10.599], [4.203, 2.136, 10.09], [10.059, 3.802, 9.638], [0.819, 9.331, 6.573], [2.988, 2.027, 12.56], [2.749, 7.837, 8.088], [1.814, 3.294, 6.007], [8.366, 7.73, 9.221], [10.473, 3.242, 12.007], [4.806, 8.408, 10.343], [3.647, 4.784, 13.721], [4.629, 5.069, 12.477], [6.019, 4.172, 6.396], [0.948, 5.666, 8.346], [6.817, 0.825, 11.123], [6.129, 0.066, 9.886], [9.992, 1.498, 7.495], [8.504, 5.417, 13.163], [1.41, 1.772, 5.597], [3.653, 3.622, 9.827], [2.364, 9.515, 6.122], [7.235, 5.285, 6.251], [5.069, 8.907, 13.131], [2.051, 3.656, 10.192], [0.476, 7.873, 9.561], [7.112, 5.474, 14.015], [5.24, 8.05, 14.532], [4.112, 3.984, 8.313], [5.928, 7.349, 8.261], [10.37, 1.303, 5.913], [6.165, 4.572, 12.936], [7.624, 10.418, 12.27], [1.483, 3.366, 7.605], [3.582, -0.068, 10.912], [2.38, 0.155, 14.943], [7.02, 5.647, 10.183], [4.339, 4.472, 11.015], [8.346, 4.826, 5.134], [8.652, 0.601, 20.075], [3.5, 5.15, 21.803], [10.499, -0.101, 21.8], [7.516, 3.104, 17.537], [6.999, 7.678, 21.612], [7.142, 5.539, 18.303], [2.036, 3.756, 19.123], [3.515, 8.919, 19.775], [5.644, 9.008, 15.744], [1.828, 6.21, 20.017], [1.64, 3.923, 15.126], [10.5, 3.676, 23.188], [5.711, 1.541, 19.482], [8.748, 2.382, 23.56], [10.334, 5.268, 18.412], [1.749, 1.013, 22.082], [3.764, -0.064, 18.45], [5.248, 7.635, 23.568], [3.5, 3.675, 23.185], [7.078, 8.659, 18.173], [5.251, 1.012, 22.082], [6.979, 7.958, 11.74], [8.5, 3.839, 20.047], [8.316, 0.408, 17.612], [3.498, 2.424, 21.599], [6.822, 1.584, 13.903], [3.6, 7.585, 18.301], [1.753, 4.823, 23.619], [3.499, -0.103, 21.796], [8.749, 6.268, 22.1], [1.749, 2.382, 23.553], [2.671, 5.253, 17.036], [2.459, 5.894, 15.099], [8.75, 10.079, 23.616], [10.5, 5.152, 21.807], [6.827, 7.255, 19.504], [10.498, 8.932, 23.195], [8.741, 1.98, 16.389], [5.578, 9.124, 20.048], [5.249, 2.381, 23.554], [10.492, 2.428, 21.601], [6.697, 3.511, 19.258], [5.25, 4.822, 23.618], [10.579, 7.282, 19.371], [10.49, 7.679, 21.613], [8.747, 7.636, 23.574], [10.385, 9.475, 15.18], [6.998, 2.426, 21.6], [8.292, 2.811, 14.276], [8.749, 1.015, 22.085], [6.986, -0.035, 19.231], [5.252, 6.264, 22.096], [7.001, 3.674, 23.188], [9.796, 8.587, 18.224], [1.484, 8.862, 19.743], [5.306, 2.138, 14.866], [3.433, 1.995, 18.986], [3.5, 8.931, 23.191], [7.001, 5.151, 21.804], [1.751, 10.078, 23.613], [10.379, 3.706, 19.801], [5.248, 10.077, 23.614], [1.747, 7.636, 23.566], [8.751, 4.824, 23.62], [3.391, 5.505, 18.959], [1.227, 3.622, 17.151], [7.0, 8.93, 23.194], [5.143, 6.243, 20.001], [1.75, 6.265, 22.096], [7.0, -0.103, 21.8], [3.497, 7.675, 21.611], [1.335, 10.254, 17.178], [8.004, 9.091, 16.239], [10.435, 7.582, 15.1], [8.157, 4.238, 11.244], [1.878, 1.173, 19.992], [7.704, 0.544, 15.244], [3.808, 7.419, 14.965], [5.526, 1.257, 12.127], [4.614, 6.633, 12.154], [2.777, 2.301, 17.093], [3.197, 2.267, 14.73], [4.64, 3.833, 18.998], [10.664, 1.591, 15.621], [9.12, 6.827, 16.188], [9.72, 3.971, 16.259], [6.299, 6.851, 14.251], [8.481, 8.42, 13.987], [8.427, 5.215, 16.969], [0.125, 0.041, 18.999], [8.724, 6.754, 20.063], [3.258, 9.112, 16.617], [10.166, 4.067, 14.042]]}, "notes_on_the_results": {"known_limit": "Where our DFT code holds a lanthanide's 4f shell in the core, it uses pslibrary's PAW files with an added f projector. That projector was set by agreement with VASP, so a repeat in VASP isn't wholly independent. "}, "run_times": ["melt and quench of 2 cells with the learned potential PET-MAD, 64 runs (165 atoms): 2,053 to 5,616 s each on 4 vCPUs (AMD EPYC, Intel Xeon).", "r²SCAN relaxation in our DFT code, 128 runs (165 atoms): 130 to 933 s each on 16 vCPUs (AMD EPYC, Intel Xeon).", "HSE06 single point in our DFT code, 4 runs (165 atoms): 661 to 766 s each on 16 vCPUs (AMD EPYC)."]}